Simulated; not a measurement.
{"formula": "C22H28MnN4O6", "space_group": "P-1", "property": "one free layer's structure and bands, and the energy to peel it off the crystal", "method": {"name": "r²SCAN+rVV10, with HSE06 for the gap that is marked so", "program": "dft", "known_error": "Layers with moments or a Hubbard U are all but untested against measurement, and in our tests of r²SCAN+rVV10 on others its exfoliation energies lay within the wide scatter of measurements for three crystals and 35% under the one measurement for a fourth, the gaps of 11 monolayers were on average a fifth narrower than tunnelling spectra give on a substrate (which itself narrows them), and the ionisation energies of three dichalcogenides were within 0.15 eV of the usual values on a substrate, so that with the narrow gaps their affinities came out 0.4 to 0.6 eV too large, while wide-gap BN's ionisation energy was 1.5 eV too small. Those tests were all without HSE06."}, "notes": ["Energies are for each Å² that the layer has in the crystal.", "The layers touch through hydrogen atoms and may be held by hydrogen bonds, which hold none of the crystals in our tests.", "Here k is in the reciprocal vectors of the layer's cell.", "The layer's values leave out spin–orbit coupling.", "The free layer keeps the order of spins that it has within the crystal, and no other was tried.", "The shortest contact between the crystal's layers is H–O.", "The layer was relaxed with about 14 Å of vacuum between its images, keeping its symmetry, and wasn't tested for distortions or unstable vibrations. Its cell is converged to about 0.3% by its stress, with any steps made between relaxations in fixed cells.", "The space group and the ground state are the bulk crystal's, as are the sizes of the errors in the later notes, though their warnings about the method hold for the layer too.", "The remaining notes are on the crystal's structure and ground state.", "Without a U, the gap in r²SCAN+rVV10 of a compound with moments on an open d shell can be several times too narrow.", "r²SCAN+rVV10 can choose the wrong magnetic order, or give one to a crystal that really has none."], "caution": "Some of these results are doubtful; see the notes after them.", "values": {"exfoliation_energy_meV_per_Å2": 18.2, "exfoliation_energy_meV_per_atom": 32, "layer_band_gap_eV": 1.74, "layer_gap_is_direct": true, "layer_valence_top_at": "k = (0.5, −0.5)", "layer_conduction_bottom_at": "k = (0.5, −0.5)", "layer_band_gap_hse06_eV": 3.37, "layer_ionisation_energy_eV": 3.59, "layer_electron_affinity_eV": 1.85, "layer_magnetic_order": "ferromagnetic", "layer_net_moment_μB_per_formula_unit": 5.0, "layer_thickness_between_outermost_nuclei_Å": 5.53, "layer_strain_when_freed_percent": {"least": -3.7, "greatest": -0.4}, "layer_spacing_in_the_crystal_Å": 4.98, "shortest_contact_between_layers_Å": 1.76}, "structure": {"free_layer": {"layer_group_in_its_standard_setting": "p-1", "cell": {"a": 8.902, "b": 11.529, "gamma": 96.77}, "columns": ["element", "x", "y", "height_Å", "moment_within_its_sphere_μB"], "atoms": [["N", 0.2326, 0.0661, -0.701, 0.01], ["N", 0.4534, 0.1744, -0.655, 0.0], ["N", 0.5466, 0.8256, 0.655, 0.0], ["N", 0.7674, 0.9339, 0.701, 0.01], ["H", 0.9704, 0.9878, -2.764, 0.0], ["H", 0.486, 0.402, -2.203, 0.0], ["H", 0.9043, 0.0947, -2.071, 0.0], ["H", 0.2973, 0.9349, -2.026, 0.0], ["H", 0.4284, 0.6054, -2.007, 0.0], ["H", 0.009, 0.4592, -1.946, 0.0], ["H", 0.5774, 0.0707, -1.936, 0.0], ["H", 0.8128, 0.4318, -1.761, 0.0], ["H", 0.9014, 0.6453, -1.501, 0.0], ["H", 0.6648, 0.2607, -0.991, 0.0], ["H", 0.3778, 0.7654, -0.708, 0.0], ["H", 0.1529, 0.6238, -0.626, 0.0], ["H", 0.7355, 0.7782, -0.468, 0.0], ["H", 0.8167, 0.5858, -0.017, 0.0], ["H", 0.1833, 0.4142, 0.017, 0.0], ["H", 0.2646, 0.2218, 0.468, 0.0], ["H", 0.8471, 0.3762, 0.626, 0.0], ["H", 0.6222, 0.2346, 0.708, 0.0], ["H", 0.3352, 0.7393, 0.991, 0.0], ["H", 0.0986, 0.3547, 1.501, 0.0], ["H", 0.1872, 0.5683, 1.761, 0.0], ["H", 0.4226, 0.9293, 1.936, 0.0], ["H", 0.991, 0.5409, 1.946, 0.0], ["H", 0.5716, 0.3946, 2.007, 0.0], ["H", 0.7027, 0.0651, 2.026, 0.0], ["H", 0.0957, 0.9053, 2.071, 0.0], ["H", 0.514, 0.598, 2.203, 0.0], ["H", 0.0296, 0.0122, 2.764, 0.0], ["Mn", 0.0, 0.0, 0.0, 4.18], ["C", 0.3321, 0.015, -1.496, 0.0], ["C", 0.4702, 0.081, -1.475, 0.0], ["C", 0.4919, 0.4446, -1.234, 0.0], ["C", 0.917, 0.4606, -1.22, 0.0], ["C", 0.46, 0.5593, -1.123, 0.0], ["C", 0.9142, 0.5841, -0.686, 0.0], ["C", 0.9363, 0.2496, -0.557, 0.0], ["C", 0.5764, 0.2622, -0.238, 0.0], ["C", 0.3094, 0.1614, -0.204, 0.0], ["C", 0.5323, 0.3839, -0.111, 0.0], ["C", 0.9407, 0.3758, -0.092, 0.0], ["C", 0.0593, 0.6242, 0.092, 0.0], ["C", 0.4677, 0.6161, 0.111, 0.0], ["C", 0.6906, 0.8386, 0.204, 0.0], ["C", 0.4237, 0.7378, 0.238, 0.0], ["C", 0.0637, 0.7504, 0.557, 0.0], ["C", 0.0858, 0.4159, 0.686, 0.0], ["C", 0.54, 0.4407, 1.123, 0.0], ["C", 0.083, 0.5394, 1.22, 0.0], ["C", 0.5081, 0.5554, 1.234, 0.0], ["C", 0.5298, 0.919, 1.475, 0.0], ["C", 0.6679, 0.985, 1.496, 0.0], ["O", 0.9028, 0.0063, -2.067, 0.01], ["O", 0.9075, 0.2265, -1.765, 0.0], ["O", 0.0414, 0.8248, -0.334, 0.02], ["O", 0.9586, 0.1752, 0.334, 0.02], ["O", 0.0925, 0.7735, 1.765, 0.0], ["O", 0.0972, 0.9937, 2.067, 0.01]], "relaxed_in": "r²SCAN+rVV10"}, "bulk_crystal": {"cell": {"a": 5.539, "b": 9.225, "c": 10.6, "alpha": 92.86, "beta": 93.92, "gamma": 101.02}, "sites": [["N", "2i", -0.0107, 0.2242, 0.0869], ["N", "2i", 0.1281, 0.4435, 0.1852], ["H", "2i", 0.0698, 0.387, 0.4257], ["H", "2i", 0.1386, 0.9358, 0.5234], ["H", "2i", 0.1854, 0.4579, 0.8562], ["H", "2i", 0.2009, 0.7613, 0.4799], ["H", "2i", 0.1832, 0.6522, 0.2707], ["H", "2i", 0.2393, 0.3341, 0.6347], ["H", "2i", 0.2323, 0.123, 0.8278], ["H", "2i", 0.3662, 0.7364, 0.9784], ["H", "2i", 0.3498, 0.277, 0.1837], ["H", "2i", 0.3762, 0.1677, 0.4174], ["H", "2i", 0.4075, 0.8609, 0.6914], ["H", "2i", 0.4651, 0.0607, 0.8823], ["H", "2i", 0.4397, 0.6147, 0.1958], ["H", "2i", 0.4788, 0.1244, 0.6564], ["Mn", "1a", 0, 0, 0], ["C", "2i", 0.1068, 0.5558, 0.8654], ["C", "2i", 0.191, 0.6924, 0.9261], ["C", "2i", 0.1819, 0.9216, 0.2664], ["C", "2i", 0.1784, 0.3091, 0.1543], ["C", "2i", 0.2587, 0.4371, 0.4582], ["C", "2i", 0.2849, 0.8785, 0.4962], ["C", "2i", 0.2942, 0.5678, 0.2551], ["C", "2i", 0.354, 0.4087, 0.5771], ["C", "2i", 0.3829, 0.9382, 0.3741], ["C", "2i", 0.403, 0.5286, 0.3801], ["C", "2i", 0.4866, 0.8992, 0.6043], ["O", "2i", 0.0345, 0.1378, 0.7144], ["O", "2i", 0.2461, 0.9699, 0.1604], ["O", "2i", 0.3276, 0.1062, 0.9077]], "relaxed_in": "r²SCAN+rVV10", "starting_structure": "a measured one from the Crystallography Open Database"}}, "ground_state": {"method": "r²SCAN+rVV10", "program": "dft", "energy_above_hull_meV_per_atom": 139, "magnetic_order": "ferromagnetic", "kind_of_order_is_decided_in_this_method": false}, "notes_on_the_results": {"notes": ["The layer changes its shape when it's freed, with atoms moving by up to 0.9 Å.", "Where the edges lie is less sure than the gap, since other valleys may come close.", "In HSE06, by the DFT code, at the same positions and without spin–orbit coupling, the layer's gap is 3.37 eV. The crystal's gap in HSE06 is 3.77 eV.", "The remaining notes are on the crystal's structure and ground state.", "The magnetic order is undecided, since the lowest states are too close to rank with confidence."]}, "run_times": {"this_property": ["r²SCAN+rVV10 single point, 2 runs (61 atoms, spin-polarised): 18 s (36 k-points) and 23 s (6 k-points, cell with vacuum) on 16 vCPUs (AMD EPYC).", "r²SCAN+rVV10 relaxation in a fixed cell (61 atoms, 6 k-points, spin-polarised, cell with vacuum, 15 steps): 99 s on 16 vCPUs (AMD EPYC).", "r²SCAN+rVV10 relaxation in a fixed cell, 9 runs (61 atoms, spin-polarised): from 62 s (36 k-points, 13 steps) to 1.9 min (36 k-points, 21 steps) on 16 vCPUs (AMD EPYC), summing to 12 min.", "r²SCAN+rVV10 single point, 16 runs (61 atoms, spin-polarised): from 15 s (36 k-points) to 27 s (6 k-points, cell with vacuum) on 16 vCPUs (AMD EPYC), summing to 5.5 min.", "r²SCAN+rVV10 single point with band energies, 2 runs (61 atoms, 6 k-points, spin-polarised, cell with vacuum): 51 s (bands at 14 k-points) and 89 s (bands at 37 k-points) on 16 vCPUs (AMD EPYC).", "HSE06 single point with band energies (61 atoms, 4 k-points, bands at 2 k-points, spin-polarised, cell with vacuum): 67 s on 32 vCPUs (AMD EPYC).", "HSE06 single point with band energies (61 atoms, 16 k-points, bands at 4 k-points, spin-polarised): 60 s on 32 vCPUs (AMD EPYC).", "Together these used 7.0 vCPU-hours."]}}